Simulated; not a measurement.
{"formula": "C9H7ClN2", "space_group": "P-1", "property": "spin–orbit splittings at the band edges", "method": {"name": "r²SCAN with spin–orbit coupling", "program": "dft", "known_error": "In our tests on 11 semiconductors with no atom heavier than tellurium, r²SCAN's split-off energies were typically 5% under the measured ones (in Carrier and Wei, arXiv:cond-mat/0403409), while its gaps are usually too narrow, and its spin splittings have had only one test against measurement (Sakano et al., arXiv:1205.3005)."}, "notes": ["The bands, and so the gap, were made self-consistent with spin–orbit coupling, with no atom moved.", "The crystal has an inversion, which with time reversal keeps every level twofold, so no band's spins are split.", "Coordinates of k are in the reciprocal axes of the conventional cell.", "The remaining notes are on the crystal's structure and ground state.", "In a crystal of molecules, the gap in r²SCAN+rVV10 was typically 35 to 45% narrower than by G₀W₀ in our tests."], "structure": {"cell": {"a": 6.799, "b": 7.176, "c": 9.3, "alpha": 69.71, "beta": 72.29, "gamma": 64.98}, "sites": [["C", "2i", 0.0316, 0.2299, 0.1022], ["C", "2i", 0.058, 0.2579, 0.8055], ["C", "2i", 0.0813, 0.2721, 0.6468], ["C", "2i", 0.1591, 0.7423, 0.9501], ["C", "2i", 0.2422, 0.2348, 0.8612], ["C", "2i", 0.2797, 0.2657, 0.5479], ["C", "2i", 0.3762, 0.7236, 0.844], ["C", "2i", 0.4447, 0.2267, 0.7585], ["C", "2i", 0.4616, 0.2428, 0.6038], ["H", "2i", 0.0607, 0.7091, 0.3943], ["H", "2i", 0.2964, 0.2784, 0.4256], ["H", "2i", 0.3581, 0.8527, 0.7377], ["H", "2i", 0.3836, 0.7629, 0.4768], ["H", "2i", 0.4452, 0.5746, 0.8085], ["H", "2i", 0.4175, 0.7922, 0.1953], ["H", "2i", 0.4911, 0.7264, 0.9025], ["N", "2i", 0.1398, 0.7309, 0.0977], ["N", "2i", 0.2221, 0.2201, 0.0145], ["Cl", "2i", 0.009, 0.2051, 0.2999]], "relaxed_in": "r²SCAN+rVV10", "starting_structure": "a measured one from the Crystallography Open Database"}, "values": {"r²SCAN_gap_without_the_coupling_eV": 2.97, "r²SCAN_gap_with_the_coupling_eV": 2.97, "valence_top_at": "zone-boundary point k = (0, 0, 0.5)", "conduction_bottom_at": "near k = (0.5, 0.33, 0.67)", "valence_spin_splitting_meV": 0, "valence_spin_splitting_coefficient_α_eV_Å": 0, "conduction_spin_splitting_meV": 0, "conduction_spin_splitting_coefficient_α_eV_Å": 0}, "ground_state": {"method": "r²SCAN+rVV10", "program": "dft", "energy_above_hull_meV_per_atom": 274, "magnetic_order": "none"}, "notes_on_the_results": {"notes": ["Without the coupling, neither edge is a threefold level that lies clear of the other bands, so no split-off energy is given.", "The remaining notes are on the crystal's structure and ground state.", "Its volume ends 6% smaller than in the measured structure from which it began. The calculation leaves out thermal and zero-point expansion."]}, "run_times": {"this_property": ["r²SCAN single point, 2 runs (38 atoms): 5 s (36 k-points) and 12 s (120 k-points) on 16 vCPUs (AMD EPYC).", "r²SCAN single point with band energies, 2 runs (38 atoms, 36 k-points): 10 s (bands at 23 k-points) and 11 s (bands at 104 k-points) on 16 vCPUs.", "r²SCAN+SOC single point with band energies (38 atoms, 36 k-points, with a search for the band edges over many further k-points): 24 s on 16 vCPUs (AMD EPYC).", "Together these used 17 vCPU-minutes."]}}